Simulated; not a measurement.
{"formula": "Sr3Rh2Bi4", "space_group": "C2/m", "property": "relaxed structure and formation energy", "method": {"name": "r²SCAN+rVV10", "program": "dft"}, "notes": ["A learned potential took the relaxation's first steps, and DFT finished it. No distortion of lower symmetry was looked for, except any that an order of spins or orbitals brings, so the crystal may be unstable against one.", "The hull is built from a list of measured and predicted phases of these elements, in the same method. Most of those were relaxed by a learned potential and then loosely by DFT, which in a few left the potential's cell as it was.", "In our tests the cohesive energies of 22 transition metals missed by 0.4 eV per atom on average, and a compound carries its elements' errors in proportion.", "Without spin–orbit coupling, which lowers free atoms of Tl, Pb, Bi and Po, the cohesive energy is too high.", "The states at the Fermi level are averaged over about 0.1 eV.", "A label such as Sr1 counts that element's sites, in the structure's order.", "The formation energy is relative to fcc Sr (ferromagnetic in r²SCAN+rVV10, unlike the real metal; the moments lower that metal by about 8 meV per Sr atom), fcc Rh and rhombohedral Bi.", "Our list of phases has no other structure of this formula, so none was compared."], "structure": {"cell": {"a": 11.974, "b": 4.792, "c": 9.334, "beta": 105.17}, "sites": [["Sr", "2a", 0, 0, 0], ["Sr", "4i", 0.3785, 0, 0.307], ["Rh", "4i", 0.2973, 0, 0.6028], ["Bi", "4i", 0.0978, 0, 0.3868], ["Bi", "4i", 0.2941, 0, 0.9013]], "relaxed_in": "r²SCAN+rVV10", "before_relaxation": {"source": "a calculated one from the Alexandria database", "space_group": "C2/m", "cell": {"a": 12.04, "b": 4.856, "c": 9.451, "beta": 103.91}, "sites": [["Sr", "2a", 0, 0, 0], ["Sr", "4i", 0.3792, 0, 0.3067], ["Rh", "4i", 0.2959, 0, 0.601], ["Bi", "4i", 0.0984, 0, 0.3867], ["Bi", "4i", 0.2943, 0, 0.901]]}}, "values": {"formation_energy_eV_per_atom": -0.69, "energy_above_hull_meV_per_atom": 42, "cohesive_energy_eV_per_atom": 3.76, "band_gap_eV": 0.0, "states_at_fermi_level_per_eV_per_atom": 0.42, "unenhanced_sommerfeld_coefficient_mJ_per_K2_per_mol_of_atoms": 1.0, "density_g_per_cm3": 8.38, "volume_Å3_per_atom": 28.71, "magnetic_order": "none", "formation_energy_with_spin_orbit_eV_per_atom": -0.664, "band_gap_with_spin_orbit_eV": 0.0, "states_at_fermi_level_with_spin_orbit_per_eV_per_atom": 0.49, "dimensions_of_bonding": 3, "is_polar": false, "nearest_neighbours_Å": {"Rh–Bi": 2.69, "Sr–Rh": 3.16, "Sr–Bi": 3.39}, "neighbours": {"Sr1": "8 Bi (4 at 3.39, 2 at 3.49 and 2 at 3.87 Å)", "Sr2": "4 Rh (1 at 3.16, 2 at 3.44 and 1 at 3.75 Å), 8 Bi at 3.42 to 3.68 Å and 1 Sr at 4.00 Å", "Rh": "4 Bi (1 at 2.69, 2 at 2.70 and 1 at 2.80 Å), 2 Rh at 3.09 Å and 4 Sr (1 at 3.16, 2 at 3.44 and 1 at 3.75 Å)", "Bi1": "3 Rh (1 at 2.69 and 2 at 2.70 Å), 6 Sr (3 at 3.49, 1 at 3.63 and 2 at 3.68 Å) and 1 Bi at 3.54 Å", "Bi2": "1 Rh at 2.80 Å, 2 Bi at 3.36 Å and 6 Sr at 3.39 to 3.87 Å"}, "lowest_mixture_of_other_formulas": [{"formula": "Sr4Bi3", "space_group": "Pbam", "share_of_atoms": 0.583, "formation_energy_eV_per_atom": -1.121, "structure_is_by_analogy": true}, {"formula": "RhBi", "space_group": "P6_3/mmc", "share_of_atoms": 0.389, "formation_energy_eV_per_atom": -0.202, "structure_is_from": "the Materials Project"}, {"formula": "Rh", "share_of_atoms": 0.028}], "energy_above_that_mixture_meV_per_atom": 42}, "notes_on_the_results": {"notes": ["The values with spin–orbit coupling rest on a further run, with no atom moved. All the others leave it out. In our tests on four compounds of Pb, formation energies lay 0.12 eV per atom below measured enthalpies on average without the coupling, and 0.03 below with it. The coupling's change in the states at the Fermi level is only rough, above all near a band's edge, since its tetrahedra aren't corrected for the bands' curvature.", "The Sr₄Bi₃ in the mixture lies 22 meV per atom below a measured form, which is in space group I-43d (COD 4344124).", "The relaxed crystal is itself among the listed phases, one from Alexandria.", "No lower state came from starting with parallel or opposed spins."], "on_the_method": {"known_error": "On compounds with a large volume per atom in our tests, it missed measured formation enthalpies by 0.06 eV per atom and volumes by 1.7% on average. Its competing phases and elements may have used any of our builds. Put on one zero, their energies agreed within 0.13 meV per atom in nine of ten, but about one magnetic run in fifty ended in another state."}}, "run_times": {"relaxation_and_ground_state": ["The learned potential PET-MAD, first guess at the structure, which DFT may not use (9 atoms): 13 s on 4 vCPUs (AMD EPYC).", "r²SCAN+rVV10 single point, 3 runs (9 atoms): from 13 s (36 k-points, spin-polarised) to 13 s (144 k-points, light settings) on 4 vCPUs (AMD EPYC), summing to 39 s.", "r²SCAN+rVV10 single point, 8 runs: from 7 s (9 atoms, 120 k-points, spin-polarised, light settings) to 22 s (18 atoms, 72 k-points, spin-polarised, light settings) on 16 vCPUs (AMD EPYC), summing to 1.7 min.", "r²SCAN+rVV10 relaxation (9 atoms, 162 k-points, 6 steps): 14 s on 16 vCPUs (AMD EPYC).", "r²SCAN+rVV10 single point with band energies (9 atoms, 192 k-points, bands at 252 k-points): 15 s on 16 vCPUs (AMD EPYC).", "r²SCAN+rVV10 single point with density of states (9 atoms, 81 k-points, 648-point k-mesh for the density of states): 8 s on 16 vCPUs (AMD EPYC).", "r²SCAN+rVV10+SOC single point with density of states (9 atoms, 81 k-points, 648-point k-mesh for the density of states): 39 s on 16 vCPUs (AMD EPYC).", "Together these used 51 vCPU-minutes."]}}